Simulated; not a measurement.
{"material": "Ni₃Si on diamond(111)", "family": "contacts to diamond", "design": {"semiconductor": "diamond", "face": "(111)", "contact": "Ni3Si", "termination": null}, "name": "Ni₃Si on diamond(111)", "semiconductor": "diamond", "semiconductor_face": "(111)", "contact": "Ni3Si", "contact_structure": "Cu₃Au type", "contact_space_group": "Pm-3m", "spin": "none, so any magnetic order is left out", "terminating_element": null, "segregated_element": null, "method": "Periodic cells of alternating semiconductor and contact, each with two interfaces and its own orientation of the contact, which takes the strain. The learned potential PET-MAD chose each cell's endings and arrangement. Our DFT code then relaxed all but the semiconductor's middle in r²SCAN (PAW, 480 eV). A barrier joins r²SCAN's Fermi level to the bulk's HSE06 band edges through the electrostatic potential in that middle, with spin–orbit coupling in the valence edge. It and the interface energy are means of the cell's two interfaces. The interface energy is against the bulk semiconductor and the strained contact, whose strain energy is the learned potential's, at the chemical potentials given, which are in the middle of any range that is left free, and against the pure element for any added atoms. That with no reservoir has each cell at the potentials that favour it least, of those that the two crystals allow. A relaxation has settled once its forces are under 0.12 eV/Å and the next step promises under 0.03 eV, or once they are under 0.35 eV/Å and two steps have gained under 0.03 eV.", "check_against_measurements": {"summary": "This method failed its comparison with measurements on such contacts. Against published hole barriers of 38 contacts on bare or terminated diamond, it was 0.62 eV off (root mean square), and 0.31 eV too high on average. The difference between two contacts or terminations was 0.66 eV off, which ties with the 0.67 eV of predicting none. Compounds and interface energies are unchecked. That comparison came before terminated faces were made to keep their order, and a rerun of most of those cases was no better. The calculated gap is 5.30 eV, against a measured 5.47 (as quoted by Baumann and Nemanich, Journal of Applied Physics 83, 2072, 1998). So these values are this method's, and aren't known to be a real contact's.", "properties": {}}, "notes": ["every interface is clean and at 0 K; the search lets the outer 3 to 4 Å of each crystal mix, which for a reactive metal can take up most or all of the contact, as that may be only 11 Å thick", "the search is short and can miss the lowest arrangement, and the barriers have no image lowering or band bending", "the k-mesh is shifted to leave out the zone's centre, so states at a band's very edge aren't sampled; a negative barrier means that the Fermi level lies in the band, and its size is rough", "VASP supplied the band edges' small steps from the k-mesh to the true extrema, and the spin–orbit shift"], "caution": "Some of these results are doubtful; see the notes after them.", "electron_barrier_eV": 4.8, "hole_barrier_eV": 0.5, "hse06_band_gap_eV": 5.3, "interface_energy_J_per_m2": 2.66, "interface_energy_with_no_reservoir_J_per_m2": 3.51, "values_are": "means over the cells", "cells_without_a_result": 0, "barrier_standard_error_eV": 0.1, "barrier_standard_error_is": "from the 0.14 eV by which such a contact's cells usually scatter", "chemical_potentials_against_the_elements_eV": {"C": 0.0, "Ni": -0.29, "Si": -0.87}, "cells": [{"contact_face": "(111)", "contact_strains_percent": [2.8, 2.8], "area_angstrom2": 22.0, "formula": "C80Ni19Si9", "electron_barrier_eV": 4.78, "hole_barrier_eV": 0.52, "interface_energy_J_per_m2": 2.66, "k_mesh": [6, 6, 1], "largest_force_eV_per_angstrom": 0.327, "relaxation_settled": true, "thickest_mixed_layer_angstrom": 0.0, "contact_atoms": 28, "contact_atoms_over_3.6_angstrom_from_the_semiconductors": 20, "structure_from_the_learned_potential": {"lattice_angstrom": [[5.035, 0.0, 0.0], [-2.518, 4.361, 0.0], [0.353, -1.667, 34.807]], "species": ["Ni", "Si", "Ni", "Ni", "Ni", "Ni", "Si", "Si", "C", "C", "C", "C", "C", "C", "C", "C", "C", "C", "C", "C", "C", "C", "C", "C", "C", "C", "C", "C", "C", "C", "C", "C", "C", "C", "C", "C", "C", "C", "C", "C", "C", "C", "C", "C", "C", "C", "C", "C", "C", "C", "C", "C", "C", "C", "C", "C", "C", "C", "C", "C", "C", "C", "C", "C", "C", "C", "C", "C", "C", "C", "C", "C", "C", "C", "C", "C", "C", "C", "C", "C", "C", "C", "C", "C", "C", "C", "C", "C", "Si", "Si", "Ni", "Ni", "Ni", "Ni", "Si", "Ni", "Si", "Ni", "Ni", "Ni", "Si", "Ni", "Ni", "Ni", "Si", "Ni", "Ni", "Ni"], "cartesian_positions_angstrom": [[2.528, 1.976, -14.626], [0.004, 1.912, -14.585], [-1.241, 4.135, -14.334], [1.252, 4.131, -14.342], [1.264, 2.185, -12.575], [-1.251, 2.185, -12.571], [2.525, 0.184, -12.431], [2.523, 4.296, -12.437], [1.259, 2.179, -10.539], [-1.245, 2.179, -10.536], [2.524, 0.004, -10.508], [0.007, -0.007, -10.509], [0.008, 2.905, -10.046], [2.523, 2.896, -10.037], [1.263, 0.732, -10.024], [3.786, 0.73, -10.024], [0.004, 2.912, -8.47], [1.261, 0.732, -8.467], [2.519, 2.903, -8.467], [3.781, 0.728, -8.467], [1.263, 3.635, -7.962], [-1.256, 3.636, -7.962], [0.005, 1.46, -7.959], [2.524, 1.452, -7.959], [1.262, 3.636, -6.42], [0.003, 1.457, -6.416], [2.522, 1.451, -6.421], [-1.258, 3.635, -6.416], [2.52, 0.0, -5.902], [-1.257, 2.178, -5.904], [1.265, 2.181, -5.906], [0.001, 0.004, -5.905], [2.516, 0.0, -4.365], [1.266, 2.18, -4.364], [3.775, 2.184, -4.362], [5.033, 0.003, -4.363], [1.262, 0.727, -3.85], [0.005, 2.908, -3.855], [3.77, 0.728, -3.849], [2.519, 2.91, -3.842], [1.259, 0.727, -2.313], [0.0, 2.907, -2.313], [3.777, 0.727, -2.313], [2.518, 2.907, -2.313], [2.518, 1.454, -1.799], [1.259, 3.634, -1.799], [0.0, 1.454, -1.799], [-1.259, 3.634, -1.799], [2.518, 1.454, -0.257], [1.259, 3.634, -0.257], [0.0, 1.454, -0.257], [-1.259, 3.634, -0.257], [-1.259, 2.18, 0.257], [-2.518, 4.361, 0.257], [1.259, 2.18, 0.257], [0.0, 4.361, 0.257], [-1.259, 2.18, 1.799], [-2.518, 4.361, 1.799], [1.259, 2.18, 1.799], [0.0, 4.361, 1.799], [0.0, 2.907, 2.313], [1.259, 0.727, 2.313], [2.518, 2.907, 2.313], [3.777, 0.727, 2.313], [0.005, 2.909, 3.848], [1.256, 0.725, 3.849], [2.517, 2.907, 3.85], [3.776, 0.724, 3.852], [2.514, 1.452, 4.364], [-0.001, 1.455, 4.364], [1.261, 3.636, 4.362], [-1.256, 3.633, 4.363], [1.257, 3.634, 5.905], [-1.258, 3.633, 5.908], [0.003, 1.452, 5.908], [2.519, 1.454, 5.91], [1.261, 2.18, 6.418], [5.036, -0.005, 6.42], [-1.258, 2.179, 6.423], [2.517, 0.0, 6.415], [1.273, 2.18, 7.968], [2.527, 0.004, 7.966], [2.513, 4.356, 7.983], [-1.254, 2.18, 7.996], [1.259, 0.723, 8.455], [0.012, 2.908, 8.456], [2.526, 2.901, 8.486], [3.778, 0.731, 8.486], [0.168, 3.002, 10.387], [1.208, 0.691, 10.391], [2.528, 2.908, 10.527], [3.784, 0.73, 10.526], [-0.818, 3.868, 12.298], [0.43, 1.711, 12.287], [2.92, 1.679, 12.541], [1.712, 3.895, 12.584], [0.398, 0.226, 14.429], [1.586, 2.344, 14.422], [-0.898, 2.368, 14.356], [2.834, 0.181, 14.444], [0.359, 3.104, 16.381], [4.145, 0.943, 16.381], [1.621, 0.944, 16.426], [2.89, 3.118, 16.338], [2.883, 1.696, 18.335], [-0.917, 3.788, 18.341], [1.621, 3.787, 18.32], [0.346, 1.648, 18.407]]}, "structure_relaxed_in_r2scan": {"lattice_angstrom": [[5.035, 0.0, 0.0], [-2.518, 4.361, 0.0], [0.377, -1.681, 34.808]], "species": ["Ni", "Si", "Ni", "Ni", "Ni", "Ni", "Si", "Si", "C", "C", "C", "C", "C", "C", "C", "C", "C", "C", "C", "C", "C", "C", "C", "C", "C", "C", "C", "C", "C", "C", "C", "C", "C", "C", "C", "C", "C", "C", "C", "C", "C", "C", "C", "C", "C", "C", "C", "C", "C", "C", "C", "C", "C", "C", "C", "C", "C", "C", "C", "C", "C", "C", "C", "C", "C", "C", "C", "C", "C", "C", "C", "C", "C", "C", "C", "C", "C", "C", "C", "C", "C", "C", "C", "C", "C", "C", "C", "C", "Si", "Si", "Ni", "Ni", "Ni", "Ni", "Si", "Ni", "Si", "Ni", "Ni", "Ni", "Si", "Ni", "Ni", "Ni", "Si", "Ni", "Ni", "Ni"], "cartesian_positions_angstrom": [[2.527, 2.01, -14.669], [-0.001, 1.967, -14.583], [-1.248, 4.185, -14.325], [1.248, 4.178, -14.339], [1.271, 2.201, -12.592], [-1.268, 2.199, -12.59], [2.521, 0.202, -12.422], [2.516, 4.409, -12.43], [1.263, 2.178, -10.541], [-1.251, 2.179, -10.543], [2.523, 0.001, -10.513], [0.003, -0.003, -10.505], [0.006, 2.902, -10.062], [2.524, 2.9, -10.045], [1.264, 0.732, -10.031], [3.781, 0.734, -10.027], [-0.003, 2.905, -8.485], [1.258, 0.732, -8.475], [2.513, 2.909, -8.475], [3.781, 0.731, -8.472], [1.252, 3.635, -7.97], [-1.259, 3.634, -7.973], [0.002, 1.458, -7.962], [2.52, 1.456, -7.969], [1.258, 3.633, -6.423], [0.002, 1.454, -6.419], [2.519, 1.454, -6.426], [-1.262, 3.639, -6.426], [2.517, 0.0, -5.912], [-1.258, 2.184, -5.917], [1.262, 2.18, -5.91], [-0.003, 0.0, -5.905], [2.513, -0.002, -4.37], [1.259, 2.182, -4.368], [3.773, 2.186, -4.375], [5.026, 0.008, -4.362], [1.258, 0.728, -3.855], [-0.002, 2.906, -3.855], [3.765, 0.735, -3.854], [2.518, 2.912, -3.854], [1.259, 0.727, -2.313], [0.0, 2.907, -2.313], [3.777, 0.727, -2.313], [2.518, 2.907, -2.313], [2.518, 1.454, -1.799], [1.259, 3.634, -1.799], [0.0, 1.454, -1.799], [-1.259, 3.634, -1.799], [2.518, 1.454, -0.257], [1.259, 3.634, -0.257], [0.0, 1.454, -0.257], [-1.259, 3.634, -0.257], [-1.259, 2.18, 0.257], [-2.518, 4.361, 0.257], [1.259, 2.18, 0.257], [0.0, 4.361, 0.257], [-1.259, 2.18, 1.799], [-2.518, 4.361, 1.799], [1.259, 2.18, 1.799], [0.0, 4.361, 1.799], [0.0, 2.907, 2.313], [1.259, 0.727, 2.313], [2.518, 2.907, 2.313], [3.777, 0.727, 2.313], [-0.0, 2.906, 3.855], [1.264, 0.727, 3.856], [2.521, 2.909, 3.854], [3.782, 0.724, 3.854], [2.524, 1.455, 4.368], [0.004, 1.452, 4.372], [1.259, 3.631, 4.369], [-1.257, 3.634, 4.373], [1.266, 3.632, 5.911], [-1.255, 3.64, 5.919], [0.001, 1.459, 5.918], [2.525, 1.452, 5.911], [1.269, 2.18, 6.42], [5.035, 0.002, 6.423], [-1.26, 2.184, 6.426], [2.529, 0.001, 6.421], [1.269, 2.184, 7.976], [2.526, 0.006, 7.976], [2.518, 4.36, 7.994], [-1.256, 2.18, 8.003], [1.262, 0.728, 8.453], [0.007, 2.91, 8.458], [2.523, 2.906, 8.485], [3.778, 0.73, 8.486], [0.178, 3.01, 10.367], [1.307, 0.75, 10.376], [2.533, 2.926, 10.536], [3.801, 0.727, 10.533], [-0.784, 3.892, 12.284], [0.47, 1.734, 12.27], [2.961, 1.705, 12.527], [1.734, 3.915, 12.612], [0.427, 0.246, 14.426], [1.607, 2.349, 14.419], [-0.871, 2.371, 14.345], [2.84, 0.19, 14.445], [0.381, 3.127, 16.376], [4.164, 0.958, 16.376], [1.635, 0.967, 16.438], [2.919, 3.133, 16.315], [2.898, 1.725, 18.327], [-0.906, 3.798, 18.333], [1.643, 3.786, 18.308], [0.351, 1.663, 18.408]]}}, {"contact_face": "(111)", "contact_strains_percent": [2.8, 2.8], "area_angstrom2": 22.0, "formula": "C72Ni19Si9", "electron_barrier_eV": 4.82, "hole_barrier_eV": 0.48, "interface_energy_J_per_m2": 2.66, "k_mesh": [6, 6, 1], "largest_force_eV_per_angstrom": 0.187, "relaxation_settled": true, "thickest_mixed_layer_angstrom": 0.0, "contact_atoms": 28, "contact_atoms_over_3.6_angstrom_from_the_semiconductors": 20, "structure_from_the_learned_potential": {"lattice_angstrom": [[5.035, 0.0, 0.0], [-2.518, 4.361, 0.0], [0.514, 1.743, 32.76]], "species": ["Ni", "Si", "Ni", "Ni", "Ni", "Ni", "Si", "Si", "C", "C", "C", "C", "C", "C", "C", "C", "C", "C", "C", "C", "C", "C", "C", "C", "C", "C", "C", "C", "C", "C", "C", "C", "C", "C", "C", "C", "C", "C", "C", "C", "C", "C", "C", "C", "C", "C", "C", "C", "C", "C", "C", "C", "C", "C", "C", "C", "C", "C", "C", "C", "C", "C", "C", "C", "C", "C", "C", "C", "C", "C", "C", "C", "C", "C", "C", "C", "C", "C", "C", "C", "Si", "Si", "Ni", "Ni", "Ni", "Ni", "Si", "Ni", "Ni", "Ni", "Ni", "Si", "Ni", "Ni", "Ni", "Si", "Ni", "Ni", "Ni", "Si"], "cartesian_positions_angstrom": [[2.996, 1.731, -12.571], [1.686, 3.884, -12.54], [0.461, 1.707, -12.294], [-0.812, 3.91, -12.294], [3.779, 0.727, -10.523], [2.517, 2.911, -10.522], [-0.077, 2.866, -10.391], [1.409, 0.816, -10.38], [3.779, 0.723, -8.488], [2.521, 2.912, -8.482], [0.001, 2.913, -8.467], [1.27, 0.734, -8.453], [1.268, 3.637, -7.991], [2.532, 1.46, -7.979], [-0.002, 1.453, -7.983], [-1.26, 3.637, -7.978], [1.264, 3.638, -6.421], [2.523, 1.458, -6.416], [0.002, 1.461, -6.424], [-1.255, 3.639, -6.42], [3.777, 2.186, -5.907], [2.521, 4.367, -5.914], [2.524, 0.003, -5.912], [1.263, 2.186, -5.912], [-1.255, 2.185, -4.365], [2.519, 4.363, -4.368], [1.263, 2.184, -4.369], [2.516, 0.006, -4.368], [1.259, 0.731, -3.852], [0.005, 2.915, -3.852], [3.777, 0.73, -3.855], [2.522, 2.911, -3.849], [1.259, 0.727, -2.313], [0.0, 2.907, -2.313], [3.777, 0.727, -2.313], [2.518, 2.907, -2.313], [2.518, 1.454, -1.799], [1.259, 3.634, -1.799], [0.0, 1.454, -1.799], [-1.259, 3.634, -1.799], [2.518, 1.454, -0.257], [1.259, 3.634, -0.257], [0.0, 1.454, -0.257], [-1.259, 3.634, -0.257], [-1.259, 2.18, 0.257], [-2.518, 4.361, 0.257], [1.259, 2.18, 0.257], [0.0, 4.361, 0.257], [-1.259, 2.18, 1.799], [-2.518, 4.361, 1.799], [1.259, 2.18, 1.799], [0.0, 4.361, 1.799], [0.0, 2.907, 2.313], [1.259, 0.727, 2.313], [2.518, 2.907, 2.313], [3.777, 0.727, 2.313], [0.001, 2.906, 3.852], [1.259, 0.726, 3.851], [2.519, 2.907, 3.851], [3.778, 0.724, 3.852], [1.259, 3.631, 4.365], [2.518, 1.452, 4.366], [-1.257, 3.634, 4.365], [0.001, 1.454, 4.364], [2.515, 1.451, 5.91], [1.261, 3.634, 5.908], [-1.257, 3.632, 5.91], [-0.0, 1.452, 5.908], [1.258, 2.18, 6.415], [0.004, -0.002, 6.419], [-1.261, 2.179, 6.416], [0.003, 4.359, 6.418], [1.25, 2.177, 7.976], [0.005, 0.004, 7.977], [-1.253, 2.188, 7.974], [2.515, -0.0, 7.99], [2.51, 2.906, 8.458], [3.778, 0.73, 8.458], [1.262, 0.725, 8.481], [0.001, 2.914, 8.484], [2.365, 2.817, 10.379], [3.855, 0.769, 10.385], [1.258, 0.722, 10.52], [-0.002, 2.906, 10.522], [3.319, 1.928, 12.292], [2.072, 4.085, 12.292], [-0.419, 4.118, 12.541], [0.786, 1.903, 12.573], [-1.631, 3.416, 14.37], [2.18, 1.247, 14.422], [0.914, 3.439, 14.421], [-0.4, 1.22, 14.43], [3.407, 0.508, 16.381], [-0.37, 2.69, 16.381], [0.889, 0.508, 16.381], [2.152, 2.692, 16.381], [0.891, 1.964, 18.388], [2.118, 4.133, 18.341], [3.382, 1.939, 18.34], [-0.335, 4.163, 18.336]]}, "structure_relaxed_in_r2scan": {"lattice_angstrom": [[5.035, 0.0, 0.0], [-2.518, 4.361, 0.0], [0.536, 1.752, 32.75]], "species": ["Ni", "Si", "Ni", "Ni", "Ni", "Ni", "Si", "Si", "C", "C", "C", "C", "C", "C", "C", "C", "C", "C", "C", "C", "C", "C", "C", "C", "C", "C", "C", "C", "C", "C", "C", "C", "C", "C", "C", "C", "C", "C", "C", "C", "C", "C", "C", "C", "C", "C", "C", "C", "C", "C", "C", "C", "C", "C", "C", "C", "C", "C", "C", "C", "C", "C", "C", "C", "C", "C", "C", "C", "C", "C", "C", "C", "C", "C", "C", "C", "C", "C", "C", "C", "Si", "Si", "Ni", "Ni", "Ni", "Ni", "Si", "Ni", "Ni", "Ni", "Ni", "Si", "Ni", "Ni", "Ni", "Si", "Ni", "Ni", "Ni", "Si"], "cartesian_positions_angstrom": [[2.997, 1.736, -12.606], [1.7, 3.888, -12.525], [0.47, 1.707, -12.273], [-0.796, 3.916, -12.273], [3.777, 0.738, -10.533], [2.53, 2.905, -10.53], [0.014, 2.914, -10.374], [1.422, 0.821, -10.361], [3.774, 0.725, -8.482], [2.514, 2.908, -8.48], [-0.001, 2.907, -8.451], [1.264, 0.729, -8.454], [1.261, 3.637, -7.996], [2.521, 1.456, -7.978], [-0.006, 1.448, -7.987], [-1.266, 3.632, -7.984], [1.265, 3.636, -6.424], [2.524, 1.459, -6.419], [0.001, 1.454, -6.425], [-1.259, 3.634, -6.422], [3.782, 2.182, -5.909], [2.52, 4.364, -5.913], [2.522, 0.002, -5.917], [1.261, 2.182, -5.913], [-1.255, 2.179, -4.367], [2.521, 4.359, -4.369], [1.262, 2.18, -4.367], [2.521, -0.0, -4.371], [1.262, 0.725, -3.856], [0.003, 2.907, -3.855], [3.78, 0.725, -3.855], [2.522, 2.906, -3.854], [1.259, 0.727, -2.313], [0.0, 2.907, -2.313], [3.777, 0.727, -2.313], [2.518, 2.907, -2.313], [2.518, 1.454, -1.799], [1.259, 3.634, -1.799], [0.0, 1.454, -1.799], [-1.259, 3.634, -1.799], [2.518, 1.454, -0.257], [1.259, 3.634, -0.257], [0.0, 1.454, -0.257], [-1.259, 3.634, -0.257], [-1.259, 2.18, 0.257], [-2.518, 4.361, 0.257], [1.259, 2.18, 0.257], [0.0, 4.361, 0.257], [-1.259, 2.18, 1.799], [-2.518, 4.361, 1.799], [1.259, 2.18, 1.799], [0.0, 4.361, 1.799], [0.0, 2.907, 2.313], [1.259, 0.727, 2.313], [2.518, 2.907, 2.313], [3.777, 0.727, 2.313], [-0.003, 2.908, 3.855], [1.256, 0.732, 3.854], [2.517, 2.91, 3.855], [3.776, 0.733, 3.855], [1.257, 3.638, 4.362], [2.516, 1.456, 4.368], [-1.26, 3.638, 4.366], [-0.001, 1.456, 4.371], [2.518, 1.457, 5.914], [1.259, 3.64, 5.908], [-1.256, 3.638, 5.91], [0.0, 1.459, 5.914], [1.258, 2.186, 6.418], [0.003, 0.004, 6.419], [-1.257, 2.187, 6.423], [0.0, 4.363, 6.423], [1.25, 2.172, 7.976], [0.004, -0.002, 7.982], [-1.257, 2.181, 7.986], [2.51, -0.006, 7.994], [2.508, 2.9, 8.45], [3.773, 0.722, 8.451], [1.258, 0.722, 8.481], [-0.001, 2.906, 8.48], [2.351, 2.809, 10.359], [3.758, 0.716, 10.373], [1.242, 0.726, 10.53], [-0.004, 2.892, 10.532], [3.3, 1.923, 12.272], [2.048, 4.074, 12.272], [-0.448, 4.102, 12.525], [0.772, 1.893, 12.605], [-1.634, 3.416, 14.36], [2.189, 1.248, 14.418], [0.915, 3.448, 14.416], [-0.419, 1.208, 14.426], [3.411, 0.51, 16.375], [-0.366, 2.69, 16.374], [0.893, 0.51, 16.374], [2.152, 2.691, 16.375], [0.902, 1.966, 18.388], [2.116, 4.134, 18.331], [3.389, 1.934, 18.332], [-0.313, 4.173, 18.322]]}}], "notes_on_the_results": {"notes": ["at hole barriers under 0.59 eV the Fermi level is inside r²SCAN's own valence band, whose holes may hold the barrier up", "the search could add or remove atoms at the chemical potentials given, as if from a reservoir, and the interface energy includes what that gained; had the two crystals been their only source, with pure elements left over, the same cells would give 3.51 J/m², or less if those elements reacted in turn"]}, "run_times": ["structure search with the learned potential PET-MAD, 2 runs (100 to 108 atoms): 488 to 1,065 s each on 16 vCPUs (AMD EPYC, Intel Xeon).", "r²SCAN relaxation in our DFT code, 2 runs (100 to 108 atoms): 243 to 270 s each on 16 vCPUs (AMD EPYC, Intel Xeon).", "r²SCAN single point in our DFT code (108 atoms): 496 s on 16 vCPUs (Intel Xeon).", "r²SCAN single point in our DFT code (100 atoms): 133 s on 16 vCPUs (Intel Xeon)."]}